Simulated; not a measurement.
{"fragment": "SiH3SiH2", "formula": "Si2H5", "face": "Ir(211)", "about": "Part of a network of reactions for the thermal atomic layer deposition of Ir on itself. The slab was cut from the crystal at rev-vdW-DF2's lattice (a = 3.859 Å), and is 8.5 Å thick, with its lowest 50% of atoms held. It has (111) terraces three atoms wide, between (100) steps. In rev-vdW-DF2's tests of this slab with Cl, CO and an adatom, a finer k-mesh than the energies' moved an energy of adsorption by up to 0.008 eV (0.4%), a wider cell (where the site was the same) by 0.009 eV (0.5%), and more held layers by 0.02 eV (1.2%), where the percentages are of those energies' mean size.", "method": "Plane-wave PAW DFT. rev-vdW-DF2 made the structures and vibrations, from starts that learned potentials proposed, and r²SCAN+rVV10, optB88-vdW and RPBE are single points on those structures. optB88-vdW is close kin to rev-vdW-DF2, so their agreement shows little, and RPBE has no dispersion, so it binds large fragments too weakly. A star marks what is adsorbed. Each fragment is alone in its cell on a clean face, where a film that grows is crowded and rough. Energies are electronic, with no zero-point energy unless they say so. The slab is Ir72, with its lowest 36 atoms held, in a cell of 1.09 nm² by 25 Å, with a dipole correction. Its k-mesh is 2×2 shifted for structures and 3×3 shifted for energies, which are extrapolated from a Gaussian smearing of 0.2 eV. Each energy had a search for lower electronic states. rev-vdW-DF2's also tested for a magnet, and the other methods have spin only where it found one. Free molecules and solids were relaxed in rev-vdW-DF2 too, in cells and meshes of their own, and each method has one cutoff for them and the slab. Atoms count as bonded within 1.22 times the sum of their covalent radii plus 0.1 Å, and hollows of different stacking aren't told apart. Wavenumbers are with the slab held still, so by the reduced mass the stretch of a bond to one of its atoms is too low, by up to about half where that atom is much the lighter.", "search": "The learned potential PET-MAD relaxed 40 starts, which were made by docking it at random sites. Another learned potential relaxed 96 more starts. DFT relaxed 2 of the proposed structures.", "known_errors": ["Against 9 binding energies of H, O and small molecules on Ru, Rh and Ir, derived from measurements, the mean absolute error was 0.33 eV (29% of the mean size) in rev-vdW-DF2, 0.49 (43%) in r²SCAN+rVV10, 0.33 (29%) in optB88-vdW and 0.29 (25%) in RPBE. In rev-vdW-DF2, all of them were too strong. RPBE's error is mostly that of NH₃ and two alkanes, which it binds too weakly or not at all. In rev-vdW-DF2, 7 differences between them of over 0.2 eV (0.61 on average) were 25% off, and 100% had the right sign. So rev-vdW-DF2 missed our pass mark (0.2 eV and 25%, with differences under 50% off and 85% right in sign). Trends between faces are barely tested. No measured case had a halogen, a precursor or a large ligand, or was on Mo or a compound.", "A random 75 early fragments were searched again, about three times as hard and from another seed. In rev-vdW-DF2 that found a state over 0.1 eV lower (3% of a mean formation energy) in 6 of them, by at most 0.8 eV. The larger ones among them had had about 50 to 65 starts on PET-MAD, where later ones have 112."], "first_starts_that_became_something_else_on_PET-MAD": {"SiH3Si* + 2 H*": 12, "2 SiH* + 3 H*": 8, "SiH2* + SiH* + 2 H*": 6, "SiH2Si* + 3 H*": 5, "others": 9}, "outcome": "No minimum was found in which it stays whole. In rev-vdW-DF2 the lowest of its starts relaxed to 2 SiH* + 3 H*.", "run_times": ["a search for a fragment's poses with the learned potential PET-MAD (79 atoms): 186 s on 16 vCPUs (Intel Xeon).", "relaxations with a learned potential, and not DFT (79 atoms): 20 s on one shared H100.", "rev-vdW-DF2 relaxation of a slab, 3 runs (72 to 79 atoms): 37 to 125 s each on 16 vCPUs (AMD EPYC).", "rev-vdW-DF2 single point on a slab, with a search for lower electronic states, 2 runs (72 atoms): 23 to 314 s each on 16 vCPUs (AMD EPYC).", "r²SCAN+rVV10 single point on a slab, with a search for lower electronic states (72 atoms): 120 s on 16 vCPUs (AMD EPYC).", "optB88-vdW single point on a slab, with a search for lower electronic states (72 atoms): 48 s on 16 vCPUs (AMD EPYC).", "RPBE single point on a slab, with a search for lower electronic states (72 atoms): 37 s on 16 vCPUs (AMD EPYC)."]}